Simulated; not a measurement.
{"formula": "Al2Te5", "space_group": "I4/m", "property": "large polarons", "method": {"name": "r²SCAN+rVV10, by Fröhlich's model and Feynman's solution of it, from the band masses, the Born charges and the vibrations at Γ, with the response to a field in r²SCAN", "program": "dft", "known_error": "In our tests on six simple semiconductors and halides, the electrons' coupling lay within 20% of the value that follows from measurements in five (listed by Devreese, arXiv:cond-mat/0004497) and was half of it in CuCl (whose measured phonon we took from memory), and holes, edges of d or f bands and compounds of Pb, Bi or Po weren't tested."}, "notes": ["Spin–orbit coupling is left out. Where an edge is made of the levels of Te, other than s levels, it can change that carrier's mass severalfold, and the other values change with the mass.", "Masses are in electron masses, at the polar phonons' energy from each band edge, and α is the Fröhlich coupling. The model leaves out short-range forces, which can trap a carrier whatever its α.", "Here k is in the reciprocal vectors of the cell that is given.", "The remaining notes are on the crystal's structure and ground state.", "The gap in r²SCAN+rVV10 is typically 20 to 30% too narrow, by our tests.", "With spin–orbit coupling a gap in r²SCAN+rVV10 is usually too narrow, so it needn't be nearer the real one than the gap without."], "caution": "Some of these results are doubtful; see the notes after them.", "values": {"electron_frohlich_coupling": 0.925, "electron_polaron_binding_meV": 20, "electron_polaron_mass_m_e": 0.8, "hole_frohlich_coupling": null, "hole_polaron_binding_meV": null, "hole_polaron_mass_m_e": null, "mean_longitudinal_polar_phonon_meV": 22}, "structure": {"cell": {"a": 8.051, "c": 6.874}, "sites": [["Al", "4d", 0, 0.5, 0.25], ["Te", "2a", 0, 0, 0], ["Te", "8h", 0.1827, 0.3299, 0]], "relaxed_in": "r²SCAN+rVV10", "starting_structure": "a calculated one from the Alexandria database"}, "ground_state": {"method": "r²SCAN+rVV10", "program": "dft", "energy_above_hull_meV_per_atom": 0, "magnetic_order": "none"}, "notes_on_the_results": {"notes": ["ε∞ is 11.06 and ε₀ is 19.4, and 1/ε∞ − 1/ε₀, as a mean over directions, is 0.0376. The longitudinal polar modes that screen most lie between 14 and 41 meV.", "Electrons, at the zone-boundary point k = (1, 0, 0): the conductivity mass is 0.64, and α uses ⟨√m⟩² = 0.91, over 2 bands. Summed over the polar modes, α is 0.93, and with a mean phonon of 22 meV the length √(ħ/2mω) is 13.9 Å. The polaron is bound by 20.2 meV, and its mass is 0.80. With the band's anisotropy, the coupling adds to the polaron's mass, to first order, as α = 1.26 would in a round band. By direction and band, the masses run from about 0.17 to 8.5 or more, so one mass stands for them only roughly. The band is no ellipsoid, and by a rough estimate its warping could change the polaron's mass by a tenth to a fifth.", "Holes, at a point near k = (0.29, 0.14, 0.18): the conductivity mass is 0.49, and α uses ⟨√m⟩² = 0.52. Summed over the polar modes, α is 0.69, and with a mean phonon of 22 meV the length √(ħ/2mω) is 18.3 Å. The polaron is bound by 15.4 meV, and its mass is 0.56. With the band's anisotropy, the coupling adds to the polaron's mass, to first order, as α = 0.80 would in a round band. By direction and band, the masses run from about 0.26 to 1.1 or more, so one mass stands for them only roughly. The conductivity mass and the polaron's mass are unsure, since they depend on how the band is interpolated and averaged between the calculated directions. None of these numbers for the holes counts as a value, since in r²SCAN+rVV10 another valley at the zone-boundary point k = (0.5, 0.5, 0), or a flat stretch of the band, lies within 0.05 eV of their edge, and the model leaves that out.", "Each band within 0.12 eV of an edge is calculated out to 0.4 Å⁻¹ from it, and interpolated smoothly between the calculated directions. The conductivity mass is from the carriers' mean squared speed in those bands, by Boltzmann's weights. Their kT is set to two fifths of the phonons' energy, so that a parabolic band's current would be carried at that energy.", "For the coupling and the range of masses, a band is taken as a parabola in each direction, which understates α and the polaron's mass where it flattens further out. Where it doesn't reach the phonons' energy, the parabola is fitted where it comes nearest to that, and is rough. In the coupling, a split-off band counts by its Boltzmann factor at 300 K, or is left out if it's over 0.04 eV away and flat in some direction. A polaron's mass is the conductivity mass times the factor that Feynman's whole solution gives for the ellipsoid that best fits its band.", "With so narrow a calculated gap, ε∞ and a light band's mass can be far off, and the polarons' values with them."]}, "run_times": {"this_property": ["r²SCAN+rVV10 finite-difference Γ-point phonons with their ground state (7 atoms, 4×4×4 k-mesh): 29 s on 16 vCPUs (Intel Xeon).", "r²SCAN DFPT permittivity and Born charges with their ground state (7 atoms, 4×4×4 k-mesh, 6×6×6 k-mesh for the density and further k-points of its own for the field's response): 31 s on 16 vCPUs (AMD EPYC).", "r²SCAN+rVV10 single point with band energies, 4 runs (7 atoms, 45 k-points): from 4 s (bands at 5 k-points) to 16 s (bands at 49 k-points) on 4 vCPUs (Intel Xeon), summing to 30 s.", "r²SCAN+rVV10 single point with band energies (7 atoms, 45 k-points, bands at 393 k-points): 19 s on 16 vCPUs (Intel Xeon).", "r²SCAN+rVV10 single point with band energies (7 atoms, 45 k-points, bands at 169 k-points): 68 s on 4 vCPUs (Intel Xeon).", "Together these used 28 vCPU-minutes."]}}